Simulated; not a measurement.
{"formula": "Y8RuZn2", "space_group": "C2/m", "property": "electric field gradients and quadrupole couplings", "method": {"name": "r²SCAN", "program": "dft", "known_error": "In our tests on 74 crystals, none a known magnet or with a U, 83 quadrupole couplings lay typically 10% from the measured ones, but small ones can be far off, and in four salts with nearly degenerate d orbitals Fe's Mössbauer splittings were mostly 1.6 to 3 times too large."}, "notes": ["The gradients are for atoms at rest. Vzz is the tensor's principal value of largest size. A coupling is the size of eQVzz/h, for the isotope's tabulated quadrupole moment Q (Stone, IAEA, INDC(NDS)-0833, 2021). A site's number counts its element's sites in the structure's order.", "The gradients are those of the magnetic state, whose order, uneven filling of the orbitals or slight distortion can give a site a gradient or an asymmetry that the structure's symmetry forbids. Where it makes a site's atoms differ, the largest is given. An NQR line leaves out the hyperfine field of that order, which would split it."], "caution": "Some of these results are doubtful; see the notes after them.", "structure": {"cell": {"a": 17.595, "b": 5.182, "c": 6.756, "beta": 108.31}, "sites": [["Y", "4i", 0.0889, 0, 0.4334], ["Y", "4i", 0.1613, 0, 0.9688], ["Y", "4i", 0.3024, 0, 0.685], ["Y", "4i", 0.4725, 0, 0.2072], ["Ru", "2a", 0, 0, 0], ["Zn", "4i", 0.3168, 0, 0.2796]], "relaxed_in": "r²SCAN", "starting_structure": "a calculated one from the Alexandria database"}, "values": {"sites": {"Y1": {"Vzz_1e21_V_per_m2": -3.42, "asymmetry": 0.37}, "Y2": {"Vzz_1e21_V_per_m2": -6.38, "asymmetry": 0.26}, "Y3": {"Vzz_1e21_V_per_m2": -1.51, "asymmetry": 0.93}, "Y4": {"Vzz_1e21_V_per_m2": 3.45, "asymmetry": 0.74}, "Ru": {"Vzz_1e21_V_per_m2": -5.57, "asymmetry": 0.86, "isotope": "101Ru", "quadrupole_coupling_size_MHz": 62.0, "highest_NQR_line_MHz": 16.8}, "Zn": {"Vzz_1e21_V_per_m2": -4.03, "asymmetry": 0.52, "Vzz_axis": "along b", "isotope": "67Zn", "quadrupole_coupling_size_MHz": 11.9, "highest_NQR_line_MHz": 3.41}}}, "ground_state": {"method": "r²SCAN", "program": "dft", "energy_above_hull_meV_per_atom": 38, "magnetic_order": "ferromagnetic", "kind_of_order_is_decided_in_this_method": false}, "notes_on_the_results": {"notes": ["At Y1, Y2, Y3, Y4 and Ru, a coarser mesh of k-points may change the gradient by up to a quarter, or by 0.04 × 10²¹ V/m² where it is small.", "Where the asymmetry is near 1, Vzz's sign and axis say little.", "The remaining notes are on the crystal's structure and ground state.", "The magnetic order is undecided, since a rougher run with opposed spins, which are slight within the atomic spheres, ended near or below parallel spins and wasn't followed up. DFT often gives a metal weak moments that the real one lacks, so this one's may not be real."]}, "run_times": {"this_property": ["r²SCAN single point with electric field gradients, 2 runs (11 atoms, spin-polarised): 43 s (320 k-points) and 1.9 min (768 k-points) on 16 vCPUs (AMD EPYC)."]}}